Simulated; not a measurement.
{"title": "A matched pair for the selective deposition of HfO₂: Hf(NMe₂)₄, with SiMe₂(nBu)(NMe₂) as the inhibitor, on W(110) and on HfO₂", "precursor": "Hf(NMe₂)₄ [tetrakis(dimethylamido)hafnium]", "inhibitor": "SiMe₂(nBu)(NMe₂) [butyl(dimethylamino)dimethylsilane]", "co-reactant": "H₂O [water]", "series": ["Selective deposition: Hf(NMe₂)₄ [tetrakis(dimethylamido)hafnium], after each inhibitor, on two surfaces. The first is bare W(110), and the second is amorphous HfO₂ with 6.7 OH per nm²"], "method": "Plane-wave PAW DFT, on periodic slabs. Learned potentials quenched any glass and proposed the poses and paths, and r²SCAN+rVV10 refined the lowest, so it gives the structures, bond lengths and charges. The other functionals' energies are single points on those structures, with hybrids only where the slab has a gap. A lower pose or path may exist, and only a few sorts of first reaction were searched. On a layer those were up to three sorts at what is left of the surface, and one attack on the inhibitor.", "known_errors": "Such calculations failed our test of whether they predict a measured selectivity. A kinetic rule, which we fixed beforehand, turned their energies into a call of growth on one surface, on the other, or with no selectivity. It was right for 22 of 50 published cases (44%), where always saying “no selectivity” is right for 25. Of the 25 selective cases it got 6 and had 3 backwards, and it called 9 of the other 25 selective. Where all the functionals agreed it was right for 19 of 38. On 24 further cases it got 11, as does that same guess. This tests the slabs, the energies and that rule together, and says nothing of any one energy's accuracy. The simpler comparisons of rates that are given here weren't tested themselves, and neither they nor the methods' agreement should be read as a forecast of whether or where a film grows. Each surface is one small, ideal patch, which is taken to stay as it is. A rate is that of the most reactive site that was found, however scarce, so a face with few such sites can seem as reactive as one with many. Steps, grain boundaries, dirt, later reactions, the precursor's decomposition in the gas and the growth of nuclei are left out, so a ratio of first steps' rates isn't a film's selectivity. This method's transition states missed our check against measurements: r²SCAN+rVV10 put 18 of 19, mostly of small molecules on silicon and metals, lower against the gas than experiments do, and was off by 0.38 eV on average (76% of their mean size, or 3.7 decades in a rate at 250 °C), and rev-vdW-DF2 by 0.30 eV (59%). A second check judged r²SCAN+rVV10's mean errors by pass marks that we fixed beforehand. Its measurements are mostly of small molecules, and its desorptions mostly of weakly bound ones, near 200 K. The 55 free-energy barriers to desorption from metals were 22% off, mostly too high, which passes, but is no better than guessing one value for all (rev-vdW-DF2 was 30% off, mostly too low, and misses). Without Au and Ag r²SCAN+rVV10's error is 32%, which would miss. The 31 on bare oxides and graphite were 18% off, which passes (rev-vdW-DF2 was 29% off, and misses). The 20 prefactors of desorption were 1.5 decades off, mostly too high, which only just passes, but is no better than guessing one value for all. The 16 free-energy barriers to a first reaction on metals were 26% off, mostly too low, which misses (rev-vdW-DF2 was 26% off, mostly too low, and misses). The 14 free-energy barriers to a layer's decomposition on metals were 51% off, mostly too high, which misses, and is no better than guessing one value for all (rev-vdW-DF2 was 50% off, and misses). The worst was four times too high, in a perfect layer that left its fragments no free site, and 3 more layers gave no value. The 10 chances that a precursor reacts at a collision were 4.2 decades off, too high in 8, which misses, and is no better than guessing one value for all (rev-vdW-DF2 was 4.0 decades off, too high in 8, and misses). About half of those references are our estimates from the dose that saturates a face, whereas the calculation is for its best site. The 12 chances that H₂ or CH₄ reacts at a collision with a metal were 1.6 decades off, too high in 12, which passes (rev-vdW-DF2 was 1.0 decades off, too high in 10, and passes). The 43 full layers' densities were 27% off, which misses. On metals the outcome was right for 42 of 43 molecules that react on heating, and 18 of 27 that leave whole, which misses. Another 5 of its slowest cases hadn't ended. No rate was checked for a precursor of Mo, Ru or Hf, on a native oxide, or for any precursor on a layer.", "definitions": "Energies are electronic ones, in eV, with no zero-point term. A binding energy, a top and a reaction energy count from the surface and the molecule apart, and are negative where they lie lower. A reaction's top is its highest saddle, or what stands in for one, and its products may lie higher still. Its barrier is that top above the whole molecule's bound state, as it's given. No barrier was searched between that state and the gas or a path's start, so the desorption barrier is taken as the binding's size. A reaction's values are those of the site where its path was followed, and its product may lie lower at another. A table of the fastest reaction's rates takes each method's own fastest at each temperature. But on a layer each reaction's way in from the gas was followed too, and gives the top where it's the harder step. A layer's loss counts from the intact layer, with any co-reactant apart. It's that of one of the better-held molecules, so a weaker one may go sooner, and the last ones later. A method that has no value for it is given r²SCAN+rVV10's in the fates. Those and the uptakes are a freshly dosed layer's, before any co-reactant. A star marks what is bound to the surface, and ·H a molecule or ligand that has taken up a hydrogen.", "rates": {"about": "Rates are by transition-state theory, from each named method's energies on r²SCAN+rVV10's structures, with a value for each temperature. The spread is the range of the methods' logarithms. rev-vdW-DF2 and optB88-vdW are close kin, so their agreement shows little. Gases are ideal, with their translation, rigid rotation, symmetry number and spin. Calculated vibrations are r²SCAN+rVV10's harmonic ones, of the whole molecule and of the surface's light atoms that it engages. A small imaginary one counts as real, and any under 50 cm⁻¹ is raised to that. Estimated vibrations come from a rule of ours, which turns a gas's rigid motions into soft vibrations and is fitted to calculated ones, so their prefactors are only typical ones. On 919 calculated states, most of them outside that fit, it misses the free energy's thermal part by 12% on average (about 13-fold in a rate at 280 °C), and by far more with bulky ligands, so it's shifted to match a like calculated state where there is one. For a bulky precursor that is bonded or reacting on an insulator's layer, that shift instead comes from fits of ours to how tightly its structure is held, made on about 4,000 calculated states. With each face left out in turn, they miss those states' thermal part by 5% on average (about threefold in a rate at 250 °C). They're less sure in the most crowded states, and at a top that is no saddle. On a conductor's layer the same fits are used, and are less sure, since they were made on insulators. They're corrected there by half of their mean miss on the clean face, for that precursor or else for others. Every site is taken to cover 0.2 nm², to match the calculated one, to ignore its neighbours and to trap each molecule that strikes it while it's empty. Desorption follows from that by detailed balance. “At once” marks a constant over kT/h, about 10¹³ s⁻¹, where this theory fails and no spread is given. A reaction's rate is how fast an unreacted site is converted for good, if that were its only reaction. A product can fall back until its by-product leaves, or until a further step uses it up, which is assumed to take a second. Only the time that a site spends unreacted is counted, so a rate can exceed that step's. A reaction with no barrier, whose product lies below the bound molecule, is taken straight from the gas, with no wait as that molecule, so its rate is an upper limit. A layer's group that leaves as a molecule counts as lost only once it's in the gas. An H atom that splits off an arriving molecule on a metal is assumed not to return. The rate includes the wait for a molecule, so it can't exceed the collisions, and methods that all reach that limit may still differ on the barrier. Tunnelling, other conformers and a weakly bound molecule's free gliding are left out, so the spread isn't the whole error. These are single steps on an ideal face, and not rates of growth.", "celsius": [150, 250, 350], "pressures_Pa": {"precursor": 10, "inhibitor": 100, "co-reactant": 100}}, "surfaces": {"W(110)": {"is": "bare W(110)", "work_function_eV": {"r²SCAN+rVV10": 4.99}}, "HfO₂": {"is": "amorphous HfO₂ with 6.7 OH per nm²", "note": "This is one patch of 1.2 nm² of one glass, whose sites differ from each other and from other patches'.", "slab's_band_edges_from_the_vacuum_eV": {"r²SCAN+rVV10": {"highest_filled": -5.69, "lowest_empty": -1.4}, "HSE06-D3(BJ)": {"highest_filled": -6.39, "lowest_empty": -1.07}}}}, "precursor_on_the_clean_surfaces": {"W(110)": {"cell": "1.13 nm², 64 atoms before the gas, 3×3 k-points and 510 eV", "whole_molecule": {"held_by": "3 bonds between its Hf and the face's W and 3 bonds between its N and the face's W", "shortest_distances_Å": {"its Hf to the face's W": 2.97, "its N to the face's W": 2.3}, "its_most_stretched_bond": "Hf–N, by 7%", "bader_charge_of_the_bound_molecule_e": -0.37, "binding_energy_eV": {"r²SCAN+rVV10": -4.02, "rev-vdW-DF2": -3.41, "optB88-vdW": -3.36, "spread": "0.66 eV (16%)"}, "vibrations": "calculated", "desorption": {"log10_rate_constant_per_second": {"r²SCAN+rVV10": [-23.7, -14.6, -8.5], "rev-vdW-DF2": [-16.6, -8.8, -3.6], "optB88-vdW": [-15.9, -8.3, -3.2], "spread": [7.8, 6.3, 5.3]}}}, "fastest_reaction_by_r²SCAN+rVV10_at_250_C": {"equation": "Hf(NMe₂)₄ → C₈H₂₃HfN₄* + H*, by C–H scission", "sort": "scission of one of its C–H bonds", "lengths_at_its_top_Å": {"C–H, parting": 1.48}, "bader_charge_of_the_gas's_atoms_at_its_end_e": -1.24, "barrier_eV": {"r²SCAN+rVV10": 0.4, "rev-vdW-DF2": 0.37, "optB88-vdW": 0.44, "spread": "0.07 eV (18%)"}, "reaction_energy_eV": {"r²SCAN+rVV10": -4.89, "rev-vdW-DF2": -4.13, "optB88-vdW": -3.96, "spread": "0.93 eV (19%)"}, "vibrations": "calculated"}, "log10_rate_of_the_fastest_reaction_per_site_per_second": {"r²SCAN+rVV10": [4.1, 4.1, 4.0], "rev-vdW-DF2": [4.1, 4.1, 4.0], "optB88-vdW": [4.1, 4.1, 4.0], "spread": [0.0, 0.0, 0.0]}, "other_reactions": [{"equation": "Hf(NMe₂)₄ → Hf(NMe₂)₃* + NMe₂*", "doubts": ["Some of these results are doubtful; see the notes after them."], "r²SCAN+rVV10": {"reaction_energy_eV": -4.24}, "notes_on_the_results": {"doubts": ["At 250 °C its product mostly falls back.", "One of its bonds parts where no saddle was located, so its saddle is that of another stage."]}}]}, "HfO₂": {"cell": "1.19 nm², 105 atoms before the gas, 1×1 k-points and 540 eV", "doubts": ["Some of these results are doubtful; see the notes after them."], "whole_molecule": {"held_by": "1 bond between its Hf and the face's O, 1 bond between its N and the face's Hf and 1 hydrogen bond between its N and the face's H", "shortest_distances_Å": {"its Hf to the face's O": 2.13, "its N to the face's Hf": 2.33, "its N to the face's H": 1.88}, "its_most_stretched_bond": "Hf–N, by 11%", "bader_charge_of_the_bound_molecule_e": 0.07, "binding_energy_eV": {"r²SCAN+rVV10": -2.19, "rev-vdW-DF2": -1.83, "optB88-vdW": -2.14, "HSE06-D3(BJ)": -2.18, "ωB97M-V": -2.24, "spread": "0.41 eV (19%)"}, "vibrations": "calculated", "desorption": {"log10_rate_constant_per_second": {"r²SCAN+rVV10": [-2.5, 2.2, 5.5], "rev-vdW-DF2": [1.7, 5.7, 8.3], "optB88-vdW": [-1.9, 2.7, 5.9], "HSE06-D3(BJ)": [-2.4, 2.3, 5.5], "ωB97M-V": [-3.2, 1.7, 5.0], "spread": [4.9, 4.0, 3.3]}}}, "fastest_reaction_by_r²SCAN+rVV10_at_250_C": {"equation": "O–H* + Hf(NMe₂)₄ → O–Hf(NMe₂)₃* + HNMe₂", "doubts": ["Some of these results are doubtful; see the notes after them."], "sort": "exchange of its NMe₂ with the face's O–H", "lengths_at_its_top_Å": {"O–H, parting": 1.1, "H–N, forming": 1.5, "Hf–O, forming": 2.56}, "barrier_eV": {"r²SCAN+rVV10": 0.13, "rev-vdW-DF2": 0.16, "optB88-vdW": 0.12, "HSE06-D3(BJ)": 0.13, "ωB97M-V": 0.11, "spread": "0.05 eV (38%)"}, "desorption_barrier_of_the_by_product_eV": {"r²SCAN+rVV10": 1.08, "rev-vdW-DF2": 0.94, "optB88-vdW": 1.08, "HSE06-D3(BJ)": 0.92, "ωB97M-V": 1.17, "spread": "0.25 eV (23%)"}, "vibrations": "calculated and estimated", "notes_on_the_results": {"doubts": ["Another proposed path, which might be lower, came to nothing in DFT."]}}, "log10_rate_of_the_fastest_reaction_per_site_per_second": {"r²SCAN+rVV10": [4.1, 4.1, 4.0], "rev-vdW-DF2": [4.1, 4.1, 3.9], "optB88-vdW": [4.1, 4.1, 4.0], "HSE06-D3(BJ)": [4.1, 4.1, 4.0], "ωB97M-V": [4.1, 4.1, 4.0], "spread": [0.0, 0.0, 0.1]}, "other_reactions": [{"equation": "Hf(NMe₂)₄ → HfC₈H₂₄N₄(H)*, with what it took from the face in brackets", "no_result": "DFT followed it, but its top, its product or its rate was unsound, so its values are left out. As calculated it wasn't clearly faster than those that are given, though it might be."}, {"equation": "Hf(NMe₂)₄ → Hf(NMe₂)₃* + NMe₂*", "no_result": "DFT followed it, but its top, its product or its rate was unsound, so its values are left out. As calculated it wasn't clearly faster than those that are given, though it might be."}], "notes_on_the_results": {"doubts": ["The face has rearranged under the bound molecule, in that 1 of its Hf–O bonds parted. The binding includes that, and no barrier to it was searched for."]}}}, "inhibitor_on_the_clean_surfaces": {"W(110)": {"cell": "1.13 nm², 64 atoms before the gas, 3×3 k-points and 510 eV", "doubts": ["Some of these results are doubtful; see the notes after them."], "whole_molecule": {"held_by": "1 bond between its N and the face's W", "shortest_distances_Å": {"its N to the face's W": 2.41}, "its_most_stretched_bond": "Si–N, by 6%", "bader_charge_of_the_bound_molecule_e": -0.13, "binding_energy_eV": {"r²SCAN+rVV10": -1.73, "rev-vdW-DF2": -1.41, "optB88-vdW": -1.49, "spread": "0.32 eV (18%)"}, "vibrations": "calculated", "desorption": {"log10_prefactor_per_second_at_250_C": 20.3, "log10_rate_constant_per_second": {"r²SCAN+rVV10": [-0.1, 3.9, 6.5], "rev-vdW-DF2": [3.7, 6.9, 9.1], "optB88-vdW": [2.8, 6.2, 8.4], "spread": [3.8, 3.0, 2.6]}}}, "fastest_reaction_by_r²SCAN+rVV10_at_250_C": {"equation": "SiMe₂(nBu)(NMe₂) → C₈H₂₀NSi* + H*, by C–H scission", "doubts": ["Some of these results are doubtful; see the notes after them."], "sort": "scission of one of its C–H bonds", "lengths_at_its_top_Å": {"C–H, parting": 1.39}, "bader_charge_of_the_gas's_atoms_at_its_end_e": -1.18, "barrier_eV": {"r²SCAN+rVV10": 0.29, "rev-vdW-DF2": 0.31, "optB88-vdW": 0.41, "spread": "0.12 eV (41%)"}, "vibrations": "calculated", "log10_prefactor_per_second_at_250_C": 12.2, "notes_on_the_results": {"doubts": ["On its path the molecule comes near its periodic image, so the values include that contact.", "Its reaction energy is that of a lower form of the product, to which no way was calculated."]}}, "log10_rate_of_the_fastest_reaction_per_site_per_second": {"r²SCAN+rVV10": [5.3, 5.3, 5.2], "rev-vdW-DF2": [5.3, 5.3, 5.2], "optB88-vdW": [5.3, 5.3, 5.2], "spread": [0.0, 0.0, 0.0]}, "other_reactions": [{"equation": "SiMe₂(nBu)(NMe₂) → SiMe₂(nBu)* + NMe₂*", "doubts": ["Some of these results are doubtful; see the notes after them."], "notes_on_the_results": {"doubts": ["At 250 °C its product mostly falls back.", "Another proposed path, which might be lower, came to nothing in DFT.", "On its path the molecule comes near its periodic image, so the values include that contact."]}}], "notes_on_the_results": {"doubts": ["The bound molecule comes within 2.4 Å of its periodic image, so its energy includes that contact."]}}, "HfO₂": {"cell": "1.19 nm², 105 atoms before the gas, 1×1 k-points and 540 eV", "doubts": ["Some of these results are doubtful; see the notes after them."], "whole_molecule": {"held_by": "1 bond between its N and the face's Hf", "shortest_distances_Å": {"its N to the face's Hf": 2.69}, "its_most_stretched_bond": "Si–N, by 5%", "bader_charge_of_the_bound_molecule_e": 0.02, "binding_energy_eV": {"r²SCAN+rVV10": -1.42, "rev-vdW-DF2": -1.1, "optB88-vdW": -1.5, "HSE06-D3(BJ)": -1.59, "ωB97M-V": -1.61, "spread": "0.51 eV (36%)"}, "vibrations": "calculated", "desorption": {"log10_prefactor_per_second_at_250_C": 20.4, "log10_rate_constant_per_second": {"r²SCAN+rVV10": [5.1, 8.0, 10.0], "rev-vdW-DF2": [8.9, 11.1, 12.6], "optB88-vdW": [4.1, 7.2, 9.3], "HSE06-D3(BJ)": [3.1, 6.4, 8.6], "ωB97M-V": [2.8, 6.2, 8.4], "spread": [6.1, 4.9, 4.2]}}}, "fastest_reaction_by_r²SCAN+rVV10_at_250_C": {"equation": "O–H* + SiMe₂(nBu)(NMe₂) → O–SiMe₂(nBu)* + HNMe₂", "sort": "exchange of its NMe₂ with the face's O–H", "lengths_at_its_top_Å": {"O–H, parting": 1.95, "H–N, forming": 1.03, "Si–O, forming": 2.43}, "barrier_eV": {"r²SCAN+rVV10": 1.09, "rev-vdW-DF2": 0.92, "optB88-vdW": 1.02, "HSE06-D3(BJ)": 1.21, "ωB97M-V": 1.26, "spread": "0.34 eV (31%)"}, "desorption_barrier_of_the_by_product_eV": {"r²SCAN+rVV10": 0.85, "rev-vdW-DF2": 0.83, "optB88-vdW": 0.97, "HSE06-D3(BJ)": 0.93, "ωB97M-V": 0.83, "spread": "0.14 eV (16%)"}, "vibrations": "calculated", "log10_prefactor_per_second_at_250_C": 11.9}, "log10_rate_of_the_fastest_reaction_per_site_per_second": {"r²SCAN+rVV10": [-1.6, -1.7, -1.9], "rev-vdW-DF2": [-2.9, -3.0, -3.1], "optB88-vdW": [-0.6, -0.1, -0.7], "HSE06-D3(BJ)": [-2.9, -1.2, -1.6], "ωB97M-V": [-3.4, -1.5, -1.7], "spread": [2.8, 2.9, 2.4]}, "other_reactions": [{"equation": "SiMe₂(nBu)(NMe₂) → SiMe₂(nBu)* + NMe₂*", "notes_on_the_results": {"doubts": ["At 250 °C its product mostly falls back.", "A path with a saddle 0.21 eV lower was passed over, for its poorer product or its other stages."]}}], "notes_on_the_results": {"doubts": ["The bound molecule comes within 2.4 Å of its periodic image, so its energy includes that contact."]}}}, "inhibitor_layers": {"W(110)": {"form": "a layer of SiC₈H₂₀N from SiMe₂(nBu)(NMe₂), held by C–W and N–W bonds (SiMe₂(nBu)(NMe₂) → SiC₈H₂₀N* + ½ H₂)", "molecules_in_the_cell": 3, "molecules_per_nm2": 2.0, "height_Å": 7.8, "bonds_to_the_face": {"C–W": {"for_each_molecule": 2.0, "mean_Å": 2.35}, "N–W": {"for_each_molecule": 1.0, "mean_Å": 2.41}}, "share_of_the_face_hidden_from_above": 0.92, "widest_opening_from_above_Å": 1.4, "widest_opening_with_one_missing_Å": 3.5, "energy_of_adding_the_first_eV": {"r²SCAN+rVV10": -1.93, "rev-vdW-DF2": -1.65, "optB88-vdW": -1.64, "spread": "0.29 eV (15%)"}, "loss_by_heat": {"equation": "C₈H₂₀NSi* → CH₂* + C₇H₁₈NSi*", "doubts": ["Only the scission of one of each molecule's Si–C bonds was searched. Its other bonds may part far sooner.", "Some of these results are doubtful; see the notes after them."], "top_eV": {"rev-vdW-DF2": 0.15, "optB88-vdW": 0.23}, "reaction_energy_eV": {"rev-vdW-DF2": -0.82, "optB88-vdW": -0.72}, "vibrations": "calculated and estimated", "log10_rate_of_crossing_its_top_per_molecule_per_second": {"rev-vdW-DF2": [11.1, 11.4, 11.6], "optB88-vdW": [10.1, 10.6]}, "notes_on_the_results": {"doubts": ["By r²SCAN+rVV10 at 250 °C its product mostly falls back, so its rate of crossing is an upper limit on its decomposing by this path.", "In C₈H₂₀NSi* → CH₂* + C₇H₁₈NSi* nothing was followed to the gas. Its products lie where the path ended, which may be far above their lowest places. So the molecule may decompose nearly as fast as it crosses that top."]}}, "loss_by_H₂O": {"equation": "C₈H₂₀NSi* + H₂O → SiMe₂(nBu)(NMe₂) + OH*", "doubts": ["Some of these results are doubtful; see the notes after them."], "top_eV": {"rev-vdW-DF2": 0.6, "optB88-vdW": 0.57}, "reaction_energy_with_the_by_product_in_the_gas_eV": {"rev-vdW-DF2": 0.17, "optB88-vdW": 0.27}, "vibrations": "calculated", "log10_rate_per_molecule_per_second": {"rev-vdW-DF2": [-4.4, -3.2, -2.4], "optB88-vdW": [-4.1, -2.2]}, "notes_on_the_results": {"doubts": ["A stretch of its way has no located saddle, and a higher one may lie there.", "The layer is crowded, in that its weakest molecule gains 1.0 eV less than a lone one in r²SCAN+rVV10. Any one molecule's loss can relieve that, so a fast loss may only thin the layer."]}}}, "HfO₂": {"form": "a layer of SiC₆H₁₅ from SiMe₂(nBu)(NMe₂), held by Si–O bonds, in place of some of the face's H (SiMe₂(nBu)(NMe₂) + H* → SiC₆H₁₅* + C₂H₇N)", "molecules_in_the_cell": 3, "molecules_per_nm2": 2.5, "height_Å": 4.6, "bonds_to_the_face": {"Si–O": {"for_each_molecule": 1.0, "mean_Å": 1.64}}, "share_of_the_face_hidden_from_above": 0.96, "widest_opening_from_above_Å": 1.1, "widest_opening_with_one_missing_Å": 4.2, "face's_protons_left_in_the_cell": {"O–H": 5}, "energy_of_adding_the_first_eV": {"r²SCAN+rVV10": -1.43, "rev-vdW-DF2": -1.23, "optB88-vdW": -1.47, "HSE06-D3(BJ)": -1.57, "ωB97M-V": -1.49, "spread": "0.34 eV (24%)"}, "loss_by_heat": {"equation": "C₆H₁₅OSi* + H* → C₆H₁₆OSi", "doubts": ["Some of these results are doubtful; see the notes after them."], "top_eV": {"r²SCAN+rVV10": 0.45, "rev-vdW-DF2": 0.39, "optB88-vdW": 0.4, "HSE06-D3(BJ)": 0.47, "ωB97M-V": 0.52, "spread": "0.13 eV (29%)"}, "note": "In r²SCAN+rVV10 its top is crossed far faster than this, and the rate is set by the escape of what leaves.", "reaction_energy_with_the_by_product_adsorbed_eV": {"r²SCAN+rVV10": 0.27, "rev-vdW-DF2": 0.2, "optB88-vdW": 0.18, "HSE06-D3(BJ)": 0.29, "ωB97M-V": 0.25, "spread": "0.11 eV (41%)"}, "reaction_energy_with_the_by_product_in_the_gas_eV": {"r²SCAN+rVV10": 1.75, "rev-vdW-DF2": 1.39, "optB88-vdW": 1.76, "HSE06-D3(BJ)": 1.87, "ωB97M-V": 1.87, "spread": "0.48 eV (27%)"}, "vibrations": "calculated", "log10_rate_per_molecule_per_second": {"r²SCAN+rVV10": [0.9, 4.7, 7.3], "rev-vdW-DF2": [5.1, 8.1, 10.1], "optB88-vdW": [0.8, 4.6, 7.2], "HSE06-D3(BJ)": [-0.5, 3.6, 6.3], "ωB97M-V": [-0.5, 3.6, 6.3], "spread": [5.6, 4.5, 3.8]}, "notes_on_the_results": {"doubts": ["On its path the molecule comes near its periodic image, so the values include that contact.", "The layer is crowded, in that its weakest molecule gains 0.5 eV less than a lone one in r²SCAN+rVV10. Any one molecule's loss can relieve that, so a fast loss may only thin the layer."]}}, "loss_by_H₂O": {"equation": "C₆H₁₅OSi* + H₂O → C₆H₁₆OSi + OH*", "doubts": ["Some of these results are doubtful; see the notes after them."], "top_eV": {"r²SCAN+rVV10": -0.37, "rev-vdW-DF2": -0.31, "optB88-vdW": -0.33, "HSE06-D3(BJ)": -0.27, "ωB97M-V": -0.25, "spread": "0.12 eV (32%)"}, "note": "In r²SCAN+rVV10 its top is crossed far faster than this, and the rate is set by the escape of what leaves.", "reaction_energy_with_the_by_product_adsorbed_eV": {"r²SCAN+rVV10": -0.49, "rev-vdW-DF2": -0.43, "optB88-vdW": -0.47, "HSE06-D3(BJ)": -0.42, "ωB97M-V": -0.46, "spread": "0.07 eV (14%)"}, "reaction_energy_with_the_by_product_in_the_gas_eV": {"r²SCAN+rVV10": 0.69, "rev-vdW-DF2": 0.56, "optB88-vdW": 0.87, "HSE06-D3(BJ)": 0.86, "ωB97M-V": 0.87, "spread": "0.31 eV (45%)"}, "vibrations": "calculated", "log10_rate_per_molecule_per_second": {"r²SCAN+rVV10": [0.0, 2.6, 3.6], "rev-vdW-DF2": [2.6, 3.8, 4.3], "optB88-vdW": [-1.3, 0.8, 2.1], "HSE06-D3(BJ)": [-0.9, 1.0, 2.2], "ωB97M-V": [-1.8, 0.8, 2.1], "spread": [4.4, 3.0, 2.2]}, "notes_on_the_results": {"doubts": ["On its path the molecule comes near its periodic image, so the values include that contact.", "The layer is crowded, in that its weakest molecule gains 0.5 eV less than a lone one in r²SCAN+rVV10. Any one molecule's loss can relieve that, so a fast loss may only thin the layer."]}}}}, "precursor_on_a_full_layer": {"W(110)": {"note": "These take the layer as given, though r²SCAN+rVV10 doesn't show it to stay at 150 or 250 or 350 °C.", "cell": "1.48 nm², with 174 atoms in the slab and its layer, 2×2 k-points and a cutoff of 510 eV", "whole_molecule": {"held_by": "no bond or hydrogen bond, going by distances", "shortest_distances_Å": {"its H to an inhibitor's H": 2.1}, "height_of_its_Hf_above_the_undisturbed_layer's_highest_heavy_atom_Å": 0.0, "bader_charge_of_the_bound_molecule_e": 0.01, "binding_energy_eV": {"r²SCAN+rVV10": -0.92, "rev-vdW-DF2": -0.81, "optB88-vdW": -1.21, "spread": "0.40 eV (43%)"}, "vibrations": "estimated", "desorption": {"log10_prefactor_per_second_at_250_C": 19.1, "log10_rate_constant_per_second": {"r²SCAN+rVV10": [9.5, 11.4, 12.6], "rev-vdW-DF2": [10.7, 12.4, "at once"], "optB88-vdW": [6.1, 8.6, 10.3], "spread": [4.6, 3.8, null]}}}, "fastest_reaction_by_r²SCAN+rVV10_at_250_C": {"equation": "Hf(NMe₂)₄ → C₈H₂₃HfN₄* + H*, by C–H scission", "doubts": ["Some of these results are doubtful; see the notes after them."], "sort": "scission of one of its C–H bonds", "lengths_at_its_top_Å": {"C–H, parting": 1.61}, "barrier_eV": {"r²SCAN+rVV10": 1.5, "rev-vdW-DF2": 1.61, "optB88-vdW": 1.63, "spread": "0.13 eV (9%)"}, "top_eV": {"r²SCAN+rVV10": 0.58, "rev-vdW-DF2": 0.8, "optB88-vdW": 0.42, "spread": "0.38 eV (66%)"}, "reaction_energy_eV": {"r²SCAN+rVV10": -0.05, "rev-vdW-DF2": 0.28, "optB88-vdW": -0.14, "spread": "0.42 eV"}, "vibrations": "estimated", "log10_prefactor_per_second_at_250_C": 10.4, "notes_on_the_results": {"doubts": ["By r²SCAN+rVV10 at 250 °C its H could return within a second, so its rate holds only if that H is carried off.", "Its saddle wasn't followed down to the reactants and the products.", "The search moved inhibitors by up to 2.3 Å across the face, and the energies include that. No barrier to those moves was calculated, so the layer may block more than this shows."]}}, "log10_rate_of_the_fastest_reaction_per_site_per_second": {"r²SCAN+rVV10": [-10.4, -9.4, -8.6], "rev-vdW-DF2": [-13.0, -11.4, -10.4], "optB88-vdW": [-8.5, -7.8, -7.3], "spread": [4.5, 3.6, 3.1]}, "other_reactions": [{"equation": "Hf(NMe₂)₄ → Hf(NMe₂)₃* + NMe₂*", "doubts": ["Some of these results are doubtful; see the notes after them."], "r²SCAN+rVV10": {"reaction_energy_eV": 0.74}, "notes_on_the_results": {"doubts": ["At 250 °C its product mostly falls back.", "Its product has a HfC₆H₁₈N₃ with no bond to the face or the layer. Whether that would stay wasn't calculated."]}}]}, "HfO₂": {"note": "These take the layer as given, though r²SCAN+rVV10 doesn't show it to stay at 150 or 250 or 350 °C.", "cell": "1.19 nm², with 168 atoms in the slab and its layer, 1×1 k-points and a cutoff of 540 eV", "not_searched": ["The clean face's reaction Hf(NMe₂)₄ → Hf(NMe₂)₃* + NMe₂* wasn't searched here."], "whole_molecule": {"held_by": "no bond or hydrogen bond, going by distances", "shortest_distances_Å": {"its H to an inhibitor's H": 2.13}, "height_of_its_Hf_above_the_undisturbed_layer's_highest_heavy_atom_Å": 0.9, "bader_charge_of_the_bound_molecule_e": 0.01, "binding_energy_eV": {"r²SCAN+rVV10": -0.74, "rev-vdW-DF2": -0.7, "optB88-vdW": -1.08, "HSE06-D3(BJ)": -0.84, "ωB97M-V": -0.85, "spread": "0.38 eV (51%)"}, "vibrations": "estimated", "desorption": {"log10_rate_constant_per_second": {"r²SCAN+rVV10": [11.7, "at once", "at once"], "rev-vdW-DF2": [12.1, "at once", "at once"], "optB88-vdW": [7.6, 9.8, 11.3], "HSE06-D3(BJ)": [10.4, 12.1, "at once"], "ωB97M-V": [10.3, 12.0, "at once"], "spread": [4.5, null, null]}}}, "fastest_reaction_by_r²SCAN+rVV10_at_250_C": {"equation": "Hf(NMe₂)₄ → HfC₈H₂₄N₄(H)*, with what it took from the face in brackets", "doubts": ["Some of these results are doubtful; see the notes after them."], "sort": "a reaction in which the face's O–H bond parts", "lengths_at_its_top_Å": {"O–H, parting": 1.26, "N–H, forming": 1.29}, "barrier_eV": {"r²SCAN+rVV10": 1.33, "rev-vdW-DF2": 1.45, "optB88-vdW": 1.4, "HSE06-D3(BJ)": 1.51, "ωB97M-V": 1.35, "spread": "0.18 eV (14%)"}, "top_eV": {"r²SCAN+rVV10": 0.6, "rev-vdW-DF2": 0.75, "optB88-vdW": 0.32, "HSE06-D3(BJ)": 0.67, "ωB97M-V": 0.5, "spread": "0.43 eV (72%)"}, "reaction_energy_eV": {"r²SCAN+rVV10": -0.07, "rev-vdW-DF2": 0.01, "optB88-vdW": -0.44, "HSE06-D3(BJ)": -0.04, "ωB97M-V": -0.19, "spread": "0.45 eV"}, "vibrations": "estimated", "log10_prefactor_per_second_at_250_C": 9.5, "notes_on_the_results": {"doubts": ["By r²SCAN+rVV10 at 250 °C its product mostly falls back, so its rate rests on the assumed further step, and would be higher if that is quicker.", "Its product has a HfC₈H₂₅N₄ with no bond to the face or the layer. Whether that would stay wasn't calculated.", "Other bonds changed too, or an inhibitor was pushed up, and the energies include that."]}}, "log10_rate_of_the_fastest_reaction_per_site_per_second": {"r²SCAN+rVV10": [-18.6, -18.5, -18.4], "rev-vdW-DF2": [-19.5, -19.2, -19.0], "optB88-vdW": [-14.2, -15.0, -15.4], "HSE06-D3(BJ)": [-19.0, -18.8, -18.6], "ωB97M-V": [-17.2, -17.4, -17.4], "spread": [5.3, 4.2, 3.6]}, "other_reactions": [{"equation": "O–H* + Hf(NMe₂)₄ → O–Hf(NMe₂)₃* + HNMe₂", "doubts": ["Some of these results are doubtful; see the notes after them."], "r²SCAN+rVV10": {"reaction_energy_with_the_by_product_in_the_gas_eV": 0.71}, "notes_on_the_results": {"doubts": ["Its saddle wasn't followed down to the reactants and the products.", "The search drew one of the face's own O atoms 2.2 Å up, and the energies include that. No barrier to that was calculated.", "The search drew one of the face's own O atoms 2.2 Å up in the products, and the energies include that. No barrier to that was calculated.", "Other bonds changed too, or an inhibitor was pushed up, and the energies include that."]}}]}}, "precursor_on_a_layer_with_one_molecule_missing": {"W(110)": {"note": "These take the layer as given, though r²SCAN+rVV10 doesn't show it to stay at 150 or 250 or 350 °C.", "cell": "1.48 nm², with 144 atoms in the slab and its layer, 2×2 k-points and a cutoff of 510 eV", "whole_molecule": {"held_by": "no bond or hydrogen bond, going by distances", "shortest_distances_Å": {"its N to an inhibitor's H": 2.44}, "height_of_its_Hf_above_the_undisturbed_layer's_highest_heavy_atom_Å": 1.6, "bader_charge_of_the_bound_molecule_e": -0.02, "binding_energy_eV": {"r²SCAN+rVV10": -0.87, "rev-vdW-DF2": -0.72, "optB88-vdW": -1.04, "spread": "0.32 eV (37%)"}, "vibrations": "estimated", "desorption": {"log10_prefactor_per_second_at_250_C": 19.1, "log10_rate_constant_per_second": {"r²SCAN+rVV10": [10.1, 11.8, 13.0], "rev-vdW-DF2": [11.8, "at once", "at once"], "optB88-vdW": [8.0, 10.2, 11.6], "spread": [3.8, null, null]}}}, "fastest_reaction_by_r²SCAN+rVV10_at_250_C": {"equation": "Hf(NMe₂)₄ → C₈H₂₃HfN₄* + H*, by C–H scission, where the product has changes beyond this equation (1 more C–H bond parted)", "doubts": ["Some of these results are doubtful; see the notes after them."], "sort": "scission of one of its C–H bonds", "lengths_at_its_top_Å": {"C–H, parting": 1.56}, "barrier_eV": {"r²SCAN+rVV10": 0.7, "rev-vdW-DF2": 0.83, "optB88-vdW": 0.91, "spread": "0.21 eV (30%)"}, "top_eV": {"r²SCAN+rVV10": -0.17, "rev-vdW-DF2": 0.1, "optB88-vdW": -0.13, "spread": "0.27 eV (159%)"}, "reaction_energy_eV": {"r²SCAN+rVV10": -1.65, "rev-vdW-DF2": -1.19, "optB88-vdW": -1.42, "spread": "0.46 eV (28%)"}, "vibrations": "estimated", "log10_prefactor_per_second_at_250_C": 11.0, "notes_on_the_results": {"doubts": ["Other bonds changed too, or an inhibitor was pushed up, and the energies include that."]}}, "log10_rate_of_the_fastest_reaction_per_site_per_second": {"r²SCAN+rVV10": [1.6, -1.6, -2.0], "rev-vdW-DF2": [-3.2, -4.3, -4.2], "optB88-vdW": [-0.1, -2.0, -2.4], "spread": [4.8, 2.7, 2.2]}, "other_reactions": [{"equation": "[C₈H₂₀NSi]* + Hf(NMe₂)₄ → NMe₂* + [C₈H₂₀NSi]Hf(NMe₂)₃*, where the inhibitor's group is in square brackets", "doubts": ["Some of these results are doubtful; see the notes after them."], "r²SCAN+rVV10": {"reaction_energy_eV": -0.42}, "notes_on_the_results": {"doubts": ["Its saddle wasn't followed down to the reactants and the products."]}}]}}, "comparison": {"about": "These are calculated steps on ideal slabs, and no forecast of whether or where a film grows, even where the methods agree. A rule that we built on such steps called 22 of 50 published cases of selective deposition rightly (44%), where always saying “no selectivity” gets 25. What follows comes from the same states as the rates above. The precursor's uptake is how often an empty site gains it for at least a second. Where the bound molecule stays that long, every collision is assumed to count, less any that a calculated saddle before that state turns back. Otherwise it's the collisions times the chance of its likeliest reaction that leaves its central atom there. It has a range where a product can fall back or carry that atom off, or where the whole molecule, if it ignored its neighbours, would fill most sites but leaves within a second, as the further step that uses that state up takes a second or no time. Where r²SCAN+rVV10 has a by-product leave within that second, its calculated exit is the further step, and gives no range. By our own criterion the inhibitor stays where a lone molecule takes the layer's form within 100 s at 100 Pa, and then can't return to the gas within a second. A form that loses an H to a metal, or an acidic one to a bare metallic nitride's N or a metal's adsorbed O (whose hop to the metal is assumed), stays instead unless it's over 0.2 eV uphill in free energy, with that H adsorbed or gone as H₂ at 0.1 Pa, and always where we lack the H's energy. The layer is then taken to be complete, unless heat removes one of its molecules, or takes one over the top of a scission on a metal (other than a β hydrogen's), within a second, which may only thin it, and the precursor then has no rate. Nor has it where a form that wouldn't last crosses such a top, or loses one of two fragments other than H, sooner than it returns to the gas. Otherwise, where no form stays the surface is taken to be clean, though a few molecules may still break there, and where only another form does, whose layer wasn't calculated, the precursor has no rate. A layer is full by our own cut-off on what a further molecule gains, and a missing molecule's site is as it was before the inhibitor came. Further bonds, cross-links and reactions of a molecule's leftover ligands are left out, and only a few sorts of loss were searched. A form that has given off a by-product is assumed not to return, though on a hydroxylated oxide it might, by taking a neighbouring OH's proton.", "the_inhibitor's_fate": {"W(110)": {"note": "These leave out a possible way of decomposing, which wasn't searched.", "r²SCAN+rVV10": ["thins or decomposes", "thins or decomposes", "thins or decomposes"], "rev-vdW-DF2": ["thins or decomposes", "thins or decomposes", "thins or decomposes"], "optB88-vdW": ["thins or decomposes", "thins or decomposes", "thins or decomposes"]}, "HfO₂": {"r²SCAN+rVV10": ["thins or decomposes", "thins or decomposes", "thins or decomposes"], "rev-vdW-DF2": ["reacts too slowly to stay", "reacts too slowly to stay", "reacts too slowly to stay"], "optB88-vdW": ["thins or decomposes", "thins or decomposes", "thins or decomposes"], "HSE06-D3(BJ)": ["reacts too slowly to stay", "thins or decomposes", "thins or decomposes"], "ωB97M-V": ["reacts too slowly to stay", "thins or decomposes", "thins or decomposes"]}}, "log10_of_the_precursor's_uptake_on_W(110)_over_that_on_HfO₂": {"without the inhibitor": {"r²SCAN+rVV10": [0.0, 0.0, 0.0], "rev-vdW-DF2": [0.0, 0.0, 0.2], "optB88-vdW": [0.0, 0.0, 0.0], "spread": [0.0, 0.0, 0.2]}}, "at_250_C": {"without the inhibitor": "By r²SCAN+rVV10, on W(110) the precursor binds by 4.0 eV and stays, and is assumed to be taken up at every collision, which is an upper limit, as any barrier on its way in is left out. On HfO₂ the precursor is taken up by reacting (O–H* + Hf(NMe₂)₄ → O–Hf(NMe₂)₃* + HNMe₂), at about 10^4 s⁻¹. Its calculated uptake is within tenfold on the two by all 3 methods. It's over 1 s⁻¹ on both by all 3 methods."}}}